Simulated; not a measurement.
{"formula": "Mg9Si5", "space_group": "P6_3/m", "property": "band gap under pressure", "method": {"name": "r²SCAN, from cells of slightly less and more volume with the shape and atoms relaxed, at 0 K", "program": "dft", "known_error": "In our tests of r²SCAN on nine mostly stiff crystals without moments, the gap's dE/d ln V was on average 1.0 eV from the measured one and its dE/dP 7 meV per GPa, though a soft crystal's error per GPa can be many times that."}, "caution": "The crystal's structure or ground state is in some doubt; see the notes after the results.", "values": {"gap_slope_with_pressure_meV_per_GPa": null, "gap_slope_with_log_volume_eV": null, "least_direct_gap_slope_with_log_volume_eV": null, "hydrostatic_bulk_modulus_GPa": 62.3}, "structure": {"cell": {"a": 7.141, "c": 12.287}, "sites": [["Mg", "6h", 0.3459, 0.0719, 0.25], ["Mg", "12i", 0.0843, 0.679, 0.0831], ["Si", "2c", "1/3", "2/3", 0.25], ["Si", "4e", 0, 0, 0.1007], ["Si", "4f", "1/3", "2/3", 0.5871]], "relaxed_in": "r²SCAN", "starting_structure": "a calculated one from the Materials Project"}, "ground_state": {"method": "r²SCAN", "program": "dft", "energy_above_hull_meV_per_atom": 70, "band_gap_eV": 0.06, "magnetic_order": "none"}, "notes_on_the_results": {"notes": ["With 1% less and more volume (steps of 0.01 in ln V), and the shape and atoms relaxed, the pressure changes by +0.64 and −0.61 GPa, which is a bulk modulus of 62.3 GPa. Each 1% of volume changes a by 0.32% and c by 0.35%.", "The r²SCAN gap falls under 0.05 eV, which counts as none, when squeezed, so no slope is given. From the squeezed cell to the stretched one, the conduction bands begin 0.047, 0.054 and 0.061 eV above the top of the valence bands.", "The remaining notes are on the crystal's structure and ground state.", "Learned potentials relaxed some other structures of this formula and put them higher, and DFT didn't calculate them, so one may still be lower.", "In r²SCAN, a gap as narrow as this crystal's is often half the real one, or less."]}, "run_times": {"this_property": ["r²SCAN relaxation in a fixed cell, 5 runs (28 atoms, 81 k-points): from 13 s to 36 s (both of those: 3 steps) on 16 vCPUs, summing to 2.0 min.", "r²SCAN single point with band energies, 3 runs (28 atoms, 75 k-points, bands at 61 k-points): 10 to 28 s each on 16 vCPUs, summing to 58 s.", "Together these used 47 vCPU-minutes."]}}